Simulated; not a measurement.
{"formula": "SrYAuSe3", "space_group": "P2_1/m", "property": "relaxed structure and formation energy", "method": {"name": "r²SCAN+rVV10", "program": "dft"}, "notes": ["The values with spin–orbit coupling rest on a further run, with no atom moved. All the others leave it out.", "The hull is built from a list of measured and predicted phases of these elements, in the same method. Most of those were relaxed by a learned potential and then loosely by DFT, which in a few left the potential's cell as it was.", "In our tests the cohesive energies of 22 transition metals missed by 0.4 eV per atom on average, and a compound carries its elements' errors in proportion.", "A label such as Se1 counts that element's sites, in the structure's order.", "The formation energy is relative to fcc Sr (ferromagnetic in r²SCAN+rVV10, unlike the real metal; the moments lower that metal by about 8 meV per Sr atom), hcp Y (ferromagnetic in r²SCAN+rVV10, unlike the real metal; the moments lower that metal by about 40 meV per Y atom), fcc Au and trigonal Se.", "Our list of phases has no other structure of this formula, so none was compared."], "caution": "Some of these results are doubtful; see the notes after them.", "values": {"formation_energy_eV_per_atom": -1.699, "energy_above_hull_meV_per_atom": 44, "cohesive_energy_eV_per_atom": 4.73, "band_gap_eV": 0.4, "gap_is_direct": true, "least_direct_gap_eV": 0.4, "density_g_per_cm3": 6.6, "volume_Å3_per_atom": 25.61, "magnetic_order": "none", "formation_energy_with_spin_orbit_eV_per_atom": -1.695, "band_gap_with_spin_orbit_eV": 0.36, "least_direct_gap_with_spin_orbit_eV": 0.36, "dimensions_of_bonding": 3, "is_polar": false, "nearest_neighbours_Å": {"Au–Se": 2.65, "Y–Se": 2.85, "Sr–Se": 3.1}, "neighbours": {"Sr": "7 Se at 3.10 to 3.49 Å and 1 Au at 3.39 Å", "Y": "6 Se (1 at 2.85, 2 at 2.87 and 3 at 2.88 Å) and 2 Au at 3.27 Å [YSe₆ octahedron, angles 84 to 101°]", "Au": "4 Se (2 at 2.65, 1 at 2.66 and 1 at 3.11 Å), 2 Au at 2.89 Å, 2 Y at 3.27 Å and 1 Sr at 3.39 Å", "Se1": "1 Au at 2.66 Å, 2 Y at 2.88 Å and 3 Sr (2 at 3.14 and 1 at 3.49 Å)", "Se2": "3 Y (2 at 2.87 and 1 at 2.88 Å) and 2 Sr at 3.10 Å", "Se3": "3 Au (2 at 2.65 and 1 at 3.11 Å), 1 Y at 2.85 Å and 2 Sr at 3.19 Å"}, "lowest_mixture_of_other_formulas": [{"formula": "SrY2Se4", "space_group": "Pnma", "share_of_atoms": 0.583, "formation_energy_eV_per_atom": -2.282, "structure_is_from": "the Materials Project"}, {"formula": "AuSe", "space_group": "C2/m", "share_of_atoms": 0.167, "formation_energy_eV_per_atom": -0.088, "structure_is_from": "the Materials Project"}, {"formula": "SrSe", "space_group": "Fm-3m", "share_of_atoms": 0.167, "formation_energy_eV_per_atom": -2.388, "structure_is_from": "the Materials Project"}, {"formula": "Au", "share_of_atoms": 0.083}], "energy_above_that_mixture_meV_per_atom": 44}, "structure": {"cell": {"a": 8.281, "b": 4.116, "c": 9.317, "beta": 104.65}, "sites": [["Sr", "2e", 0.2045, 0.25, 0.2492], ["Y", "2e", 0.68, 0.25, 0.1683], ["Au", "2e", 0.1074, 0.25, 0.5814], ["Se", "2e", 0.0874, 0.25, 0.8617], ["Se", "2e", 0.566, 0.25, 0.85], ["Se", "2e", 0.7194, 0.25, 0.4808]], "relaxed_in": "r²SCAN+rVV10", "before_relaxation": {"source": "a calculated one from the Open Quantum Materials Database", "space_group": "P2_1/m", "cell": {"a": 8.038, "b": 4.116, "c": 9.864, "beta": 105.86}, "sites": [["Sr", "2e", 0.2349, 0.25, 0.2822], ["Y", "2e", 0.6861, 0.25, 0.1648], ["Au", "2e", 0.1074, 0.25, 0.592], ["Se", "2e", 0.0661, 0.25, 0.8473], ["Se", "2e", 0.5735, 0.25, 0.8608], ["Se", "2e", 0.7024, 0.25, 0.4625]]}}, "notes_on_the_results": {"notes": ["DFT reaches this structure both by itself and after a learned potential has taken the relaxation's first steps. No distortion of lower symmetry was looked for, except any that an order of spins or orbitals brings, so the crystal may be unstable against one.", "With a gap as narrow as this crystal's, r²SCAN+rVV10 can put the wrong valley lowest, as it does in Ge.", "Through its 7 Se, Sr shares faces with 2 Sr, edges with 2 Sr, 4 Y and 3 Au, and corners with 6 Y and 3 Au. Through its 6 Se, Y shares edges with 4 Sr, 4 Y and 2 Au, and corners with 6 Sr and 1 Au. Through its 4 Se, Au shares edges with 3 Sr, 2 Y and 2 Au, and corners with 3 Sr, 1 Y and 2 Au (Au–Se–Au 102°).", "No moments survive from a start with parallel spins.", "The band gap is direct, at Γ.", "Spin–orbit coupling changes the gap by at most a third, and on average narrows the direct gaps by under a third of the least one, so the bands are taken not to be inverted by it.", "In r²SCAN+rVV10, a gap as narrow as this crystal's is often half the real one, or less."], "on_the_method": {"known_error": "On compounds with a large volume per atom in our tests, it missed measured formation enthalpies by 0.06 eV per atom and volumes by 1.7% on average. Its competing phases and elements may have used any of our builds. Put on one zero, their energies agreed within 0.13 meV per atom in nine of ten, but about one magnetic run in fifty ended in another state."}}, "run_times": {"relaxation_and_ground_state": ["The learned potential PET-MAD, first guess at the structure, which DFT may not use (12 atoms): 22 s on 4 vCPUs (AMD EPYC).", "r²SCAN+rVV10 single point, 3 runs (12 atoms, 36 k-points): from 10 s to 21 s (spin-polarised) on 4 vCPUs (AMD EPYC), summing to 48 s.", "r²SCAN+rVV10 single point, 3 runs (12 atoms): from 10 s to 16 s (both of those: 144 k-points) on 16 vCPUs (AMD EPYC), summing to 36 s.", "r²SCAN+rVV10 relaxation, 2 runs (12 atoms): 18 s (36 k-points, 10 steps) and 25 s (140 k-points, 7 steps) on 16 vCPUs (AMD EPYC).", "r²SCAN+rVV10 single point with band energies (12 atoms, 80 k-points, bands at 141 k-points): 20 s on 16 vCPUs (AMD EPYC).", "r²SCAN+rVV10 single point with band energies (12 atoms, 80 k-points, bands at 5 k-points): 15 s on 4 vCPUs (AMD EPYC).", "r²SCAN+rVV10+SOC single point with band energies, 2 runs (12 atoms, 36 k-points): 15 s (bands at 10 k-points) and 18 s (with a search for the band edges over many further k-points) on 16 vCPUs (AMD EPYC).", "Together these used 41 vCPU-minutes."]}}